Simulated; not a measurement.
{"formula": "HfCl2F2", "space_group": "P2/c", "property": "band gap", "method": {"name": "HSE06, without phonons or spin–orbit coupling, but for the values that name the coupling", "program": "dft"}, "notes": ["The change that spin–orbit coupling makes to the gap is from HSE06 made self-consistent with it."], "structure": {"cell": {"a": 5.582, "b": 7.813, "c": 5.173, "beta": 97.79}, "sites": [["Hf", "2e", 0, 0.1458, 0.25], ["Cl", "4g", 0.2745, 0.3323, 0.4726], ["F", "4g", 0.1848, 0.0717, 0.9579]], "relaxed_in": "r²SCAN+rVV10", "starting_structure": "a calculated one, made by putting other elements into a structure from the Materials Project or the Crystallography Open Database and relaxing it with the learned potential PET-OMat"}, "values": {"band_gap_eV": 5.99, "gap_type": "direct", "valence_top_at": "Γ", "conduction_bottom_at": "Γ", "least_direct_gap_eV": 5.99, "band_gap_with_spin_orbit_eV": 5.97, "least_direct_gap_with_spin_orbit_eV": 5.97}, "ground_state": {"method": "r²SCAN+rVV10", "program": "dft", "energy_above_hull_meV_per_atom": 92, "band_gap_eV": 5.04, "band_gap_with_spin_orbit_eV": 5.01, "magnetic_order": "none"}, "notes_on_the_results": {"on_the_method": {"known_error": "In our tests on ten ionic halides to which it gave 4 to 6 eV, HSE06 was 1.1 to 2.6 eV narrower than the measured band gap."}}, "run_times": {"this_property": ["HSE06 single point with band energies (10 atoms, 24 k-points, bands at 5 k-points): 16 s on 16 vCPUs (Intel Xeon).", "HSE06 single point (10 atoms, 20 k-points): 8 s on 16 vCPUs (Intel Xeon).", "HSE06+SOC single point (10 atoms, 20 k-points): 94 s on 16 vCPUs (Intel Xeon).", "Together these used 31 vCPU-minutes."]}}